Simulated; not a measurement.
{"series": "The ions of M(SiH3)(CO)2, in the gas", "what_changes": "the central atom, M", "about": "These values are gathered from the members' own records, and the series may have further members that aren't given here. A pair of members is compared in the methods that have both. The methods disagree on it if two put it in opposite orders, each by more than any stated margin, and it's otherwise too close to tell if one is within that margin. Signs are counted likewise. A percentage is null where the mean size is within the margin. Agreement between methods doesn't show that they're right.", "quantities": [{"quantity": "the vertical ionisation energy, in eV", "methods_and_checks": ["Single points in PySCF, in a triple-zeta basis with diffuse functions (quadruple zeta for CCSD(T)), on ωB97X-D3(BJ) structures, with a shared spin–orbit shift and, unless the value is vertical, zero-point energy. A member may never have been made. The check that follows covers only the members that are marked as within it. On 24 measured vertical ionisation energies of transition metals' compounds (d⁰ and d¹⁰ halides and oxides, metallocenes and two carbonyls), ωB97M-V is off by a mean of 0.22 eV (2.3%), which passes the limit of 5% that was set beforehand, as do its trends."], "members": [{"member": "Co(SiH3)(CO)2", "note": "The methods disagree on the spin of Co(SiH3)(CO)2: the singlet is lower in r²SCAN-D4 and B2GP-PLYP-D3(BJ), by up to 0.77 eV. The relaxed Co(SiH3)(CO)2 is taken as the triplet in every method. In ωB97M-V, Co(SiH3)(CO)2⁺ at the neutral's structure is a mixture of spins (⟨S²⟩ is 1.46, against 0.75 for a pure doublet), and no energy is corrected for that.", "ωB97M-V": 8.17, "PBE0-D3(BJ)": 8.24, "r²SCAN-D4": 8.35, "B2GP-PLYP-D3(BJ)": 8.28, "CCSD(T)": 8.26}, {"member": "Rh(SiH3)(CO)2", "ωB97M-V": 8.04, "PBE0-D3(BJ)": 8.12, "r²SCAN-D4": 8.24, "B2GP-PLYP-D3(BJ)": 8.35, "CCSD(T)": 8.23}, {"member": "Ir(SiH3)(CO)2", "ωB97M-V": 8.34, "PBE0-D3(BJ)": 8.49, "r²SCAN-D4": 8.59, "B2GP-PLYP-D3(BJ)": 8.7, "CCSD(T)": 8.61}], "agreement": {"margin": 0.05, "all methods": {"on_each_member's_sign": {"agree": 3, "disagree": 0}, "on_each_pair's_order": {"agree": 2, "disagree": 1}}, "PBE0-D3(BJ) against ωB97M-V": {"on_each_member's_sign": {"agree": 3, "disagree": 0}, "on_each_pair's_order": {"agree": 3, "disagree": 0}, "mean_difference": 0.1, "mean_absolute_difference_as_percent_of_the_mean_size": 1.2, "mean_absolute_difference_in_changes_between_members_as_percent_of_their_mean_size": 26.7}, "r²SCAN-D4 against ωB97M-V": {"on_each_member's_sign": {"agree": 3, "disagree": 0}, "on_each_pair's_order": {"agree": 3, "disagree": 0}, "mean_difference": 0.21, "mean_absolute_difference_as_percent_of_the_mean_size": 2.6, "mean_absolute_difference_in_changes_between_members_as_percent_of_their_mean_size": 23.3}, "B2GP-PLYP-D3(BJ) against ωB97M-V": {"on_each_member's_sign": {"agree": 3, "disagree": 0}, "on_each_pair's_order": {"agree": 2, "disagree": 1}, "mean_difference": 0.26, "mean_absolute_difference_as_percent_of_the_mean_size": 3.2, "mean_absolute_difference_in_changes_between_members_as_percent_of_their_mean_size": 83.3}, "CCSD(T) against ωB97M-V": {"on_each_member's_sign": {"agree": 3, "disagree": 0}, "on_each_pair's_order": {"agree": 2, "disagree": 0, "too_close_to_tell": 1}, "mean_difference": 0.183, "mean_absolute_difference_as_percent_of_the_mean_size": 2.2, "mean_absolute_difference_in_changes_between_members_as_percent_of_their_mean_size": 60.0}}}, {"quantity": "the adiabatic ionisation energy, in eV", "methods_and_checks": ["Single points in PySCF, in a triple-zeta basis with diffuse functions (quadruple zeta for CCSD(T)), on ωB97X-D3(BJ) structures, with a shared spin–orbit shift and, unless the value is vertical, zero-point energy. A member may never have been made. Each ion has the lowest form that any start reached. Other isomers weren't searched for, and may lie lower. The check that follows covers only the members that are marked as within it. On 23 measured adiabatic ionisation energies of transition metals' compounds (small oxides, carbonyls, Cp compounds and three monofluorides), ωB97M-V is off by a mean of 0.22 eV (2.9%), which passes the limit of 5% that was set beforehand, as do its trends."], "members": [{"member": "Co(SiH3)(CO)2", "note": "Co(SiH3)(CO)2⁺ has 1 new Co–H contact at a bonding distance (1.65 Å). So this value isn't comparable with an intact ion's. The methods disagree on the spin of Co(SiH3)(CO)2: the singlet is lower in r²SCAN-D4 and B2GP-PLYP-D3(BJ), by up to 0.77 eV. The relaxed Co(SiH3)(CO)2 is taken as the triplet in every method. In the reference determinant of CCSD(T), Co(SiH3)(CO)2⁺ is a mixture of spins (⟨S²⟩ is 1.10, against 0.75 for a pure doublet), which makes CCSD(T) and B2GP-PLYP-D3(BJ) less sure.", "ωB97M-V": 7.01, "PBE0-D3(BJ)": 7.17, "r²SCAN-D4": 7.13, "B2GP-PLYP-D3(BJ)": 7.13, "CCSD(T)": 6.92}, {"member": "Rh(SiH3)(CO)2", "ωB97M-V": 7.72, "PBE0-D3(BJ)": 7.88, "r²SCAN-D4": 8.04, "B2GP-PLYP-D3(BJ)": 8.1, "CCSD(T)": 7.97}, {"member": "Ir(SiH3)(CO)2", "ωB97M-V": 7.79, "PBE0-D3(BJ)": 8.02, "r²SCAN-D4": 8.18, "B2GP-PLYP-D3(BJ)": 8.21, "CCSD(T)": 8.09}], "agreement": {"margin": 0.05, "all methods": {"on_each_member's_sign": {"agree": 3, "disagree": 0}, "on_each_pair's_order": {"agree": 3, "disagree": 0}}, "PBE0-D3(BJ) against ωB97M-V": {"on_each_member's_sign": {"agree": 3, "disagree": 0}, "on_each_pair's_order": {"agree": 3, "disagree": 0}, "mean_difference": 0.183, "mean_absolute_difference_as_percent_of_the_mean_size": 2.4, "mean_absolute_difference_in_changes_between_members_as_percent_of_their_mean_size": 9.0}, "r²SCAN-D4 against ωB97M-V": {"on_each_member's_sign": {"agree": 3, "disagree": 0}, "on_each_pair's_order": {"agree": 3, "disagree": 0}, "mean_difference": 0.277, "mean_absolute_difference_as_percent_of_the_mean_size": 3.7, "mean_absolute_difference_in_changes_between_members_as_percent_of_their_mean_size": 34.6}, "B2GP-PLYP-D3(BJ) against ωB97M-V": {"on_each_member's_sign": {"agree": 3, "disagree": 0}, "on_each_pair's_order": {"agree": 3, "disagree": 0}, "mean_difference": 0.307, "mean_absolute_difference_as_percent_of_the_mean_size": 4.1, "mean_absolute_difference_in_changes_between_members_as_percent_of_their_mean_size": 38.5}, "CCSD(T) against ωB97M-V": {"on_each_member's_sign": {"agree": 3, "disagree": 0}, "on_each_pair's_order": {"agree": 3, "disagree": 0}, "mean_difference": 0.153, "mean_absolute_difference_as_percent_of_the_mean_size": 2.8, "mean_absolute_difference_in_changes_between_members_as_percent_of_their_mean_size": 50.0}}}, {"quantity": "the adiabatic electron affinity, in eV", "methods_and_checks": ["Single points in PySCF, in a triple-zeta basis with diffuse functions (quadruple zeta for CCSD(T)), on ωB97X-D3(BJ) structures, with a shared spin–orbit shift and, unless the value is vertical, zero-point energy. A member may never have been made. Each ion has the lowest form that any start reached. Other isomers weren't searched for, and may lie lower. The check that follows covers only the members that are marked as within it. On 36 measured adiabatic electron affinities of transition metals' compounds (mostly oxides and carbonyls, with only two halides), ωB97M-V is off by a mean of 0.20 eV (9.8%), which passes the limit of 12% that was set beforehand, as do its trends."], "members": [{"member": "Co(SiH3)(CO)2", "note": "The methods disagree on the spin of Co(SiH3)(CO)2: the singlet is lower in r²SCAN-D4 and B2GP-PLYP-D3(BJ), by up to 0.77 eV. The relaxed Co(SiH3)(CO)2 is taken as the triplet in every method. In the reference determinant of CCSD(T), Co(SiH3)(CO)2⁻ is a mixture of spins (⟨S²⟩ is 1.16, against 0.75 for a pure doublet), which makes CCSD(T) and B2GP-PLYP-D3(BJ) less sure.", "ωB97M-V": 1.75, "PBE0-D3(BJ)": 1.9, "r²SCAN-D4": 2.26, "B2GP-PLYP-D3(BJ)": 1.32, "CCSD(T)": 2.08}, {"member": "Rh(SiH3)(CO)2", "ωB97M-V": 1.5, "PBE0-D3(BJ)": 1.67, "r²SCAN-D4": 1.81, "B2GP-PLYP-D3(BJ)": 1.6, "CCSD(T)": 1.57}, {"member": "Ir(SiH3)(CO)2", "ωB97M-V": 1.83, "PBE0-D3(BJ)": 1.95, "r²SCAN-D4": 2.04, "B2GP-PLYP-D3(BJ)": 1.83, "CCSD(T)": 1.82}], "agreement": {"margin": 0.05, "all methods": {"on_each_member's_sign": {"agree": 3, "disagree": 0}, "on_each_pair's_order": {"agree": 1, "disagree": 2}}, "PBE0-D3(BJ) against ωB97M-V": {"on_each_member's_sign": {"agree": 3, "disagree": 0}, "on_each_pair's_order": {"agree": 2, "disagree": 0, "too_close_to_tell": 1}, "mean_difference": 0.147, "mean_absolute_difference_as_percent_of_the_mean_size": 8.7, "mean_absolute_difference_in_changes_between_members_as_percent_of_their_mean_size": 15.2}, "r²SCAN-D4 against ωB97M-V": {"on_each_member's_sign": {"agree": 3, "disagree": 0}, "on_each_pair's_order": {"agree": 2, "disagree": 1}, "mean_difference": 0.343, "mean_absolute_difference_as_percent_of_the_mean_size": 20.3, "mean_absolute_difference_in_changes_between_members_as_percent_of_their_mean_size": 90.9}, "B2GP-PLYP-D3(BJ) against ωB97M-V": {"on_each_member's_sign": {"agree": 3, "disagree": 0}, "on_each_pair's_order": {"agree": 2, "disagree": 1}, "mean_difference": -0.11, "mean_absolute_difference_as_percent_of_the_mean_size": 10.4, "mean_absolute_difference_in_changes_between_members_as_percent_of_their_mean_size": 160.6}, "CCSD(T) against ωB97M-V": {"on_each_member's_sign": {"agree": 3, "disagree": 0}, "on_each_pair's_order": {"agree": 2, "disagree": 1}, "mean_difference": 0.13, "mean_absolute_difference_as_percent_of_the_mean_size": 8.1, "mean_absolute_difference_in_changes_between_members_as_percent_of_their_mean_size": 103.0}}}, {"quantity": "the peak of the total cross section for ionisation by electrons, in Å²", "methods_and_checks": ["The binary-encounter-Bethe (BEB) model, on PySCF's Hartree–Fock orbitals with its threshold moved to DFT's ionisation energy, or on G₀W₀'s levels from ωB97X-D3(BJ). Both have core potentials beyond Ne. On 1 measured peak cross section of a transition metal's compound, BEB on Hartree–Fock's levels is off by 0.30 Å² (2.0%), but that is too few to judge."], "members": [{"member": "Co(SiH3)(CO)2", "note": "The methods disagree on the spin of Co(SiH3)(CO)2: the singlet is lower in r²SCAN-D4 and B2GP-PLYP-D3(BJ), by up to 0.77 eV. The relaxed Co(SiH3)(CO)2 is taken as the triplet in every method.", "BEB on Hartree–Fock's levels": 12.3, "BEB on G₀W₀'s levels": 14.3}, {"member": "Rh(SiH3)(CO)2", "BEB on Hartree–Fock's levels": 14.9, "BEB on G₀W₀'s levels": 17.5}, {"member": "Ir(SiH3)(CO)2", "BEB on Hartree–Fock's levels": 15.4, "BEB on G₀W₀'s levels": 17.8}], "agreement": {"BEB on G₀W₀'s levels against BEB on Hartree–Fock's levels": {"on_each_member's_sign": {"agree": 3, "disagree": 0}, "on_each_pair's_order": {"agree": 3, "disagree": 0}, "mean_difference": 2.33, "mean_absolute_difference_as_percent_of_the_mean_size": 16.4, "mean_absolute_difference_in_changes_between_members_as_percent_of_their_mean_size": 19.4}}}, {"quantity": "the mean static electronic polarisability, in Å³", "methods_and_checks": ["ωB97M-V without its VV10 term, in PySCF, with all electrons in x2c-TZVPPall and diffuse functions. The polarisability is the electronic part alone, from the dipole in small static fields. The check that follows covers only the members that are marked as within it. On 16 measured polarisabilities (of hydrides, halides, three metallocenes and OsO4), ωB97M-V is off by a mean of 0.31 Å³ (3.6%), which passes the limit of 6% that was set beforehand, as do its trends."], "members": [{"member": "Co(SiH3)(CO)2", "note": "The methods disagree on the spin of Co(SiH3)(CO)2: the singlet is lower in r²SCAN-D4 and B2GP-PLYP-D3(BJ), by up to 0.77 eV. The relaxed Co(SiH3)(CO)2 is taken as the triplet in every method.", "ωB97M-V": 14.3}, {"member": "Rh(SiH3)(CO)2", "ωB97M-V": 14.4}, {"member": "Ir(SiH3)(CO)2", "ωB97M-V": 14.9}]}]}